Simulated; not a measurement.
{"formula": "Gd2TiO5", "space_group": "Pnma", "property": "refractive index and optical absorption", "method": {"name": "r²SCAN by independent particles, moved to HSE06's gap, without excitons, local fields, phonons or spin–orbit coupling", "program": "dft", "known_error": "We have no test on magnets, and in our tests on 54 other crystals with direct gaps over 1.2 eV, it missed the refractive index measured below the gap by 3% on average."}, "notes": ["In a magnet one shift for all transitions is crude, and those within an ion's own shell, which colour many such crystals, are missing. r²SCAN misplaces the f levels of Gd, so the transitions from or to them are unreliable.", "The onsets share the error of HSE06's gap. In our tests on 35 oxides of early transition metals to which it gave over 4 eV, HSE06's gap was always wider than the measured one, mostly an edge of absorption, by 1.0 eV on average.", "Coordinates of k are in the reciprocal axes of the conventional cell.", "The remaining notes are on the crystal's structure and ground state.", "A crystal with this formula and space group has been made, but this one began from another, predicted structure, and needn't have the same arrangement of atoms.", "In a wide-gap oxide of Ti, V, Nb, Ta, Mo or W, the gap in r²SCAN is typically 0 to 15% below the measured edge of absorption, by our tests.", "r²SCAN can choose the wrong magnetic order, or give one to a crystal that really has none."], "caution": "The crystal's structure or ground state is in some doubt; see the notes after the results.", "values": {"refractive_index_at_long_wavelengths": 2.07, "electronic_permittivity": 4.27, "refractive_index_at_589_nm": 2.11, "refractive_index_at_589_nm_by_polarisation": {"along a": 2.09, "along b": 2.14, "along c": 2.11}, "birefringence_at_long_wavelengths": 0.049, "birefringence_at_589_nm": 0.053, "abbe_number": 32, "onset_of_direct_absorption_at_1_per_μm_eV": 5.02, "onset_above_band_gap_eV": 0.21, "onset_of_direct_absorption_at_10_per_μm_eV": 5.18, "direct_absorption_at_589_nm_per_μm": 0, "efficiency_of_an_ideal_solar_cell_0.5_μm_thick_by_direct_absorption_percent": 0.0}, "structure": {"cell": {"a": 7.558, "b": 3.632, "c": 15.633}, "sites": [["Gd", "4c", 0.1237, 0.25, 0.2398], ["Gd", "4c", 0.1444, 0.25, 0.5743], ["Ti", "4c", 0.1407, 0.25, 0.9178], ["O", "4c", 0.2675, 0.25, 0.8195], ["O", "4c", 0.356, 0.25, 0.9864], ["O", "4c", 0.3912, 0.25, 0.4555], ["O", "4c", 0.391, 0.25, 0.1703], ["O", "4c", 0.4161, 0.25, 0.6476]], "relaxed_in": "r²SCAN", "starting_structure": "a calculated one from the Alexandria database"}, "ground_state": {"method": "r²SCAN", "program": "dft", "energy_above_hull_meV_per_atom": 46, "magnetic_order": "ferrimagnetic", "kind_of_order_is_decided_in_this_method": false}, "notes_on_the_results": {"notes": ["Every transition is moved up by 1.34 eV, which makes the least direct gap 4.82 eV, as in HSE06. That is also its band gap, to within 0.02 eV.", "The transition across r²SCAN's least direct gap, at a point near k = (0.01, 0, 0.3), is weak: its Kane energy 2|p|²/m is 0.03 eV, as a mean over polarisations (0.00 along a, 0.10 along b and 0.00 along c). The first transition at that point whose mean Kane energy is 1 eV or more lies 0.30 eV higher.", "Some polarisation reaches 1 per μm at 4.95 eV, and at 5.09 eV all of them do, a spread of 0.14 eV. By axis, it is first reached at 5.06 eV along a, 4.95 eV along b and 5.09 eV along c.", "Up to 12 eV, the mean ε₂, smoothed by 0.1 eV, has peaks of 5.4 at 8.7 eV and 4.3 at 11.1 eV.", "The remaining notes are on the crystal's structure and ground state.", "The crystal lies 46 meV per atom above another structure of this formula, one from the Materials Project in space group Pnma too but with its atoms arranged differently.", "The magnetic order is undecided, since the lowest states are too close to rank with confidence.", "The gap depends on the order: in r²SCAN and on the same k-points, another state, with opposed spins and no net moment, has a gap that is 0.05 eV wider."]}, "run_times": {"this_property": ["HSE06 single point with band energies (32 atoms, 18 k-points, bands at 9 k-points, spin-polarised): 3.2 min on 16 vCPUs (AMD EPYC).", "r²SCAN single point with independent-particle optics (32 atoms, 96 k-points, 48-point k-mesh for the optics, 372 bands, k·p interpolation between the k-points, spin-polarised): 3.7 min on 16 vCPUs (AMD EPYC).", "r²SCAN single point with independent-particle optics (32 atoms, 96 k-points, 1 k-point for the optics, 166 empty bands, spin-polarised): 4.8 min on 16 vCPUs (AMD EPYC).", "Together these used 3.1 vCPU-hours."]}}